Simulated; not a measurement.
{"formula": "Sr6AsP2Cl3", "space_group": "C2/m", "property": "refractive index and optical absorption", "method": {"name": "r²SCAN+rVV10 by independent particles, moved to HSE06's gap, without excitons, local fields, phonons or spin–orbit coupling", "program": "dft", "known_error": "In our tests on 54 crystals with direct gaps over 1.2 eV, it missed the refractive index measured below the gap by 3% on average, while Abbe numbers were about a quarter too high, and absorption near the edge was often only half the measured."}, "notes": ["The onsets share the error of HSE06's gap. In our tests on 150 semiconductors to which it gave 1 to 4 eV, HSE06 missed the measured gap by 0.3 eV on average, and was up to about 1 eV too narrow in ionic ones.", "Coordinates of k are in the reciprocal axes of the conventional cell.", "The remaining notes are on the crystal's structure and ground state.", "The gap in r²SCAN+rVV10 is typically 20 to 30% too narrow, by our tests."], "structure": {"cell": {"a": 7.686, "b": 13.312, "c": 7.463, "beta": 110.07}, "sites": [["Sr", "4i", 0.2635, 0, 0.7767], ["Sr", "8j", 0.2431, 0.1689, 0.2225], ["As", "2a", 0, 0, 0], ["P", "4g", 0, 0.3334, 0], ["Cl", "2d", 0, 0.5, 0.5], ["Cl", "4h", 0, 0.1676, 0.5]], "relaxed_in": "r²SCAN+rVV10", "starting_structure": "a calculated one from the Alexandria database"}, "values": {"refractive_index_at_long_wavelengths": 2.26, "electronic_permittivity": 5.11, "refractive_index_at_589_nm": 2.56, "refractive_index_at_589_nm_by_polarisation": {"perpendicular to the ab plane": 2.47, "along b": 2.6, "along a": 2.6}, "birefringence_at_long_wavelengths": 0.018, "birefringence_at_589_nm": 0.126, "abbe_number": null, "onset_of_direct_absorption_at_1_per_μm_eV": 2.28, "onset_above_band_gap_eV": 0.18, "onset_of_direct_absorption_at_10_per_μm_eV": 2.59, "direct_absorption_at_589_nm_per_μm": 0, "efficiency_of_an_ideal_solar_cell_0.5_μm_thick_by_direct_absorption_percent": 15.1}, "ground_state": {"method": "r²SCAN+rVV10", "program": "dft", "energy_above_hull_meV_per_atom": 16, "magnetic_order": "none"}, "notes_on_the_results": {"notes": ["Every transition is moved up by 0.50 eV, which makes the least direct gap 2.28 eV, as in HSE06. The band gap in HSE06 is 2.10 eV, and without phonons nothing is absorbed between the two.", "The transition across r²SCAN+rVV10's least direct gap, at the zone-boundary point k = (0.5, 0.5, −0.5), is weak: its Kane energy 2|p|²/m is 0.78 eV, as a mean over polarisations. The first transition at that point whose mean Kane energy is 1 eV or more lies 1.86 eV higher.", "Some polarisation reaches 1 per μm at 2.28 eV, and at 2.54 eV all of them do, a spread of 0.26 eV. The first polarisation lies along a and the last perpendicular to the ab plane, 90° apart.", "Up to 9 eV, the mean ε₂, smoothed by 0.1 eV, has 5 peaks, of which the lowest in energy and the most prominent are 3.5 at 3.1 eV, 5.9 at 4.5 eV, 5.4 at 6.6 eV and 5.0 at 7.4 eV.", "The mean index rises by 0.3398 from 656 to 486 nm, for an Abbe number of 4.6, which doesn't count, since the crystal absorbs at or near those wavelengths.", "Sunlight (AM1.5G) offers 12.4 mA/cm² above the band gap of 2.10 eV, of which a film 500 nm thick on a mirror, with no reflection at its front, absorbs 9.1 by direct transitions. With only the radiative loss of a perfect absorber with that gap, a film's efficiency would be 15.1%."]}, "run_times": {"this_property": ["HSE06 single point with band energies (12 atoms, 3×3×3 k-mesh, bands at 6 k-points): 16 s on 16 vCPUs (AMD EPYC).", "r²SCAN+rVV10 single point with independent-particle optics (12 atoms, 60 k-points, 147 bands, k·p interpolation between the k-points): 54 s on 4 vCPUs (AMD EPYC).", "r²SCAN+rVV10 single point with independent-particle optics (12 atoms, 60 k-points, 1 k-point for the optics, 53 empty bands): 23 s on 4 vCPUs (AMD EPYC).", "Together these used 9.4 vCPU-minutes."]}}